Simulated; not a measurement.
{"formula": "BaYCuSe3", "space_group": "Cmcm", "property": "point defect", "of": {"defect": "Mg on Cu's site"}, "method": {"name": "r²SCAN+rVV10 supercell at one k-point, searched from several starting structures in PBEsol, corrected for its size, and set against HSE06's band edges", "program": "VASP 6.6.1, with our DFT code for the band edges and the permittivity, and pydefect 0.10.1 for the correction"}, "notes": ["Charges from +1 to −1 were calculated, in a supercell of 60 atoms whose images lie 10.6 Å apart. There, at one mean-value k-point, away from Γ, VASP relaxed ten defect structures with PBEsol, and then, with r²SCAN+rVV10, the best at each charge that the defect held. A relaxation stops, often at its first step in the second functional, once it is predicted to gain under 4 meV more in the first or 8 meV in the second, and that gain is counted. One that runs out of steps may have up to 50 meV left. The size correction (after Kumagai and Oba) uses a static permittivity of 12.4 to 15.9 by axis.", "Only the nearest neighbours are listed, so longer bonds may be left out.", "The remaining notes are on the crystal's structure and ground state.", "r²SCAN+rVV10 puts Cu's and Ag's filled d levels too high, so such a compound's gap is typically 0.6 to 1.1 eV too narrow, and can close."], "caution": "Some of these results are doubtful; see the notes after them.", "values": {"host_band_gap_eV": 1.78, "stable_charges": [1, 0], "further_charges_may_be_stable": true, "transition_levels": [{"charges": "+1/0", "above_valence_band_eV": 1.74, "below_conduction_band_eV": 0.04, "kind": "shallow donor"}], "formation_energy_with_fermi_level_at_valence_band_top_eV": {"+1": -0.54, "0": 1.19}, "formation_energy_with_fermi_level_in_mid_gap_eV": 0.34, "growth_for_these_energies": {"favours_the_defect": "most", "chemical_potentials_from_elements_at_0_K_eV": {"Mg": -1.73, "Cu": 0.0}, "in_equilibrium_with": ["elemental Cu", "solid BaY₂Se₄ from the Materials Project", "solid MgSe from the Materials Project", "solid Ba₂MgSe₃ (structure by analogy)"]}}, "structure": {"cell": {"a": 4.148, "b": 13.908, "c": 10.591}, "sites": [["Ba", "4c", 0, 0.2538, 0.25], ["Y", "4a", 0, 0, 0], ["Cu", "4c", 0, 0.533, 0.25], ["Se", "4c", 0, 0.9321, 0.25], ["Se", "8f", 0, 0.3648, 0.5616]], "relaxed_in": "r²SCAN+rVV10", "starting_structure": "a calculated one from the Materials Project"}, "ground_state": {"method": "r²SCAN+rVV10", "program": "our DFT code", "energy_above_hull_meV_per_atom": 0, "magnetic_order": "none"}, "notes_on_the_results": {"notes": ["Aligned by the mean electrostatic potential, HSE06's valence-band top lies 0.50 eV below r²SCAN+rVV10's, and its conduction-band bottom 0.09 eV above r²SCAN+rVV10's, whose gap is 1.19 eV with the supercell's settings. Unless it is said below, a deep level stays put while those edges move, so its depth changes by that edge's shift.", "The level (+1/0) is shallow: no deeper state of its electron was found by a search that began in PBEsol, and a hydrogen-like model with a calculated band mass of 0.57 free-electron masses binds it by roughly 0.038 eV.", "At a charge of +1, it has 4 Se at 2.50 Å, where Cu had 4 Se at 2.45 to 2.50 Å.", "At a charge of −1 the extra electrons spread widely from each of the search's usual starting structures that settled in PBEsol, whose conduction band lies too low. So four distorted starting structures were relaxed again at a k-point where that band lies 0.48 eV higher. None gave a settled structure with those electrons localised in the gap. A DX centre isn't ruled out.", "With the Fermi level less than 0.54 eV above the valence-band top its energy is below zero, so it would form until it had pushed the Fermi level back."], "on_the_method": {"known_error": "Twenty donors' levels were 0.15 eV from measured ones on average, but the seven deeper than 0.1 eV were 0.4 off and the worst 1.4; formation energies were 0.5 eV off for Schottky and Frenkel pairs, nearly all in halides, and a like calculation of neutral oxygen vacancies was 0.8 eV off."}}, "run_times": {"this_property": ["Our DFT code, r²SCAN single point, 2 runs (12 atoms): 16 s (144 k-points) and 19 s (48 k-points) on 4 vCPUs (AMD EPYC).", "Our DFT code, r²SCAN single point with band energies, 2 runs (12 atoms, 48 k-points): 17 s (bands at 8 k-points) and 29 s (bands at 52 k-points) on 4 vCPUs (AMD EPYC).", "Our DFT code, HSE06 single point with band energies (12 atoms, 81 k-points, bands at 2 k-points): 4.0 min on 16 vCPUs (AMD EPYC).", "Our DFT code, r²SCAN single point with band energies (12 atoms, 96 k-points, bands at 4 k-points): 18 s on 4 vCPUs (AMD EPYC).", "Our DFT code, r²SCAN DFPT Γ-point phonons, permittivity and Born charges with their ground state (12 atoms, 96 k-points, further k-points of its own for the field's response): 79 s on 16 vCPUs (AMD EPYC).", "pydefect, finite-size charge corrections, 9 runs: 2 to 3 s each on 4 vCPUs (AMD EPYC), summing to 25 s.", "Its runs, timed or not, include those on the perfect crystal, and any on an element, but not those behind its hull of competing phases."]}}